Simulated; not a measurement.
{"formula": "Pa2ScB6C3", "space_group": "P6/mmm", "property": "optical response and colour of a metal", "method": {"name": "r²SCAN", "program": "dft", "known_error": "In our tests on 21 metals, its reflectance near 633 nm missed the measured one by 4 percentage points in the median, but by 19 to 28 in copper, TiN and AuAl₂, and in an earlier test by 38 in VN."}, "notes": ["The spectrum is that of independent particles, without local fields or spin–orbit coupling. The free electrons' damping isn't calculated, but taken as 0.1 eV. The transitions between bands are smeared by 0.1 eV, and their lifetimes, which would smooth peaks and dips, are left out.", "A reflectance is a flat surface's at normal incidence, and the colour is that of its mirror reflection in daylight. They and ε are means over polarisations. The film is free-standing and has that mean ε, and the sunlight is AM1.5G. The sphere is far smaller than the wavelength, and a value for a range is a mean over photon energy. The dip is the lowest clear local minimum from 390 to 750 nm, and its place is only rough.", "These are the figures of the magnetic order that is given, and can change much with that order. The plasma energy and colour can be far off if the moments are false. Correlation, which makes the electrons of a narrow f band heavier, is left out, so the real plasma energies are probably lower. r²SCAN misplaces the f levels of Pa, so the transitions from or to them are unreliable.", "The lowest plasmon is taken as the first energy at which ε₁ rises through zero with an ε₂ under 2, or under 5 if that zero is sharp. The strongest peak of energy loss can lie far higher.", "The remaining notes are on the crystal's structure and ground state.", "Few compounds of Pa have been made, so a missing competing phase is likelier than usual.", "DFT can miss strong correlation in the 5f bands of protactinium, so the real states at the Fermi level may be quite different."], "caution": "The crystal's structure or ground state is in some doubt; see the notes after the results.", "values": {"unscreened_plasma_energy_of_free_electrons_eV": 3.46, "least_unscreened_plasma_energy_over_polarisations_eV": 3.21, "polarisation_of_plasmon_and_onset": "along c", "lowest_plasmon_eV": 7.99, "interband_onset_eV": null, "reflectance_percent": {"450 nm": 40, "550 nm": 45, "633 nm": 47, "650 nm": 46}, "permittivity_at_633_nm": {"ε1": 4.2, "ε2": 17}, "dip_in_reflectance": {"wavelength_nm": 430, "reflectance_percent": 39}, "interband_ε2": {"0.5 eV": 46, "0.75 eV": 30, "1 eV": 21, "1.25 eV": 17, "1.5 eV": 15, "2 eV": 17, "3 eV": 12, "5 eV": 8.4}, "colour_CIELAB": {"L*": 73, "a*": 0, "b*": 5, "C*": 5}, "sunlight_absorbed_by_an_opaque_piece_percent": 50, "daylight_through_a_10_nm_film_percent": 31, "width_of_hyperbolic_range_eV": 0.0, "absorption_of_a_small_sphere_in_water_um2_per_um3": {"400 to 700 nm": 16, "700 to 1350 nm": 7.7}, "mean_interband_ε2_from_800_to_2500_nm": 24}, "structure": {"cell": {"a": 6.53, "c": 3.461}, "sites": [["Pa", "2c", "1/3", "2/3", 0], ["Sc", "1a", 0, 0, 0], ["B", "6k", 0.2704, 0, 0.5], ["C", "3g", 0.5, 0, 0.5]], "relaxed_in": "r²SCAN", "starting_structure": "a guess, made by putting other elements into another crystal's structure, and relaxing or resizing it with learned potentials"}, "ground_state": {"method": "r²SCAN", "program": "dft", "energy_above_hull_meV_per_atom": 0, "magnetic_order": "ferromagnetic", "kind_of_order_is_decided_in_this_method": false}, "notes_on_the_results": {"notes": ["The free electrons' plasma energy is 3.46 eV (3.2 across c and 3.9 along c). The plasmon is given for light polarised along c, where the crystal conducts best. That polarisation's ε₁ first rises through zero at 1.25 eV, but with an ε₂ of 11 that is too damped to count as a plasmon. The lowest zero that is sharp, or has little loss, is the plasmon at 7.99 eV. By axis, the lowest plasmons are: none under 8 eV (a zero at 1.24 eV is too damped) across c and 7.99 eV (a zero at 1.25 eV is too damped) along c.", "Up to 8 eV, the mean ε₂ of the transitions between bands has a local peak of 8.8 at 6.0 eV. For light polarised along c, the ε₂ of the transitions between bands is already over 1 at 0.3 eV, the lowest energy that is looked at, so no onset is given. A clear window, in which it stays under 1 just above the plasmon, is looked for only where the plasmon lies under 5 eV.", "At 633 nm, depending on the polarisation, it reflects 50% across c and 41% along c, a contrast of 9 points.", "Between 0.5 and 5 eV, a small sphere of it in water absorbs with its most prominent peak at 3.83 eV, where its cross-section for each volume is 40 μm² per μm³ and ε is 0.89 + 7.1i for the polarisation that absorbs most. The sphere's plasmon needs ε₁ near −3.5 and a small ε₂.", "From 6.78 eV to 7.98 eV, ε₁ is negative for one polarisation and positive for another, and that is the widest of several such stretches. But to count as hyperbolic it has to be larger in size than ε₂ in both, and no such range is 0.05 eV wide. Within that stretch it comes nearest at 7.90 eV, where ε is 0.64 + 4.4i across c and −0.66 + 4.6i along c.", "The remaining notes are on the crystal's structure and ground state.", "The magnetic order is undecided, since the lowest states are too close to rank with confidence. DFT often gives a metal weak moments that the real one lacks, so this one's may not be real.", "The moments vanish in a run with spin–orbit coupling, so the magnetic order that is given may exist only without it."]}, "run_times": {"this_property": ["r²SCAN single point with independent-particle optics (12 atoms, 896 k-points, 72 empty bands, k·p interpolation between the k-points, spin-polarised): 5.8 min on 16 vCPUs (AMD EPYC)."]}}